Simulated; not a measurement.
{"formula": "Ca2Pt3InGe4", "space_group": "P-4m2", "property": "Bader charges", "method": {"name": "r²SCAN, with Bader's analysis of the density", "program": "our DFT code", "known_error": "In our tests on over 100 crystals, our DFT code's and VASP's mean charges of an element differed by 0.01 e in the median, and by about 0.3 e at most, in perchlorates, where our DFT code's match a calculation with all the electrons."}, "notes": ["Sites are numbered by element in the order of the structure's list, and are given only where an element's atoms differ by 0.05 e or more.", "A Bader charge is not an oxidation state: in a salt it's usually smaller, and in an alloy it also counts how the atoms share the space.", "Our own script averages the atoms' charges, and gives any maximum of the density on a bond between two like atoms of a non-metal or metalloid to those atoms.", "Electrons between the atoms, as in an electride, count as an atom's unless the density has a maximum there.", "The values leave out spin–orbit coupling."], "structure": {"cell": {"a": 4.28, "c": 10.721}, "sites": [["Ca", "2g", 0, 0.5, 0.2581], ["Pt", "1a", 0, 0, 0], ["Pt", "2g", 0, 0.5, 0.6205], ["In", "1b", 0.5, 0.5, 0], ["Ge", "1c", 0.5, 0.5, 0.5], ["Ge", "1d", 0, 0, 0.5], ["Ge", "2g", 0, 0.5, 0.8482]], "relaxed_in": "r²SCAN", "starting_structure": "a calculated one from the Alexandria database"}, "values": {"mean_charges_e": {"Ca": 1.45, "Pt": -1.23, "In": 0.45, "Ge": 0.09}, "charges_of_unlike_sites_e": {"Pt1": -1.07, "Pt2": -1.31, "Ge1": 0.41, "Ge2": 0.4, "Ge3": -0.23}, "mean_basin_volumes_Å3": {"Ca": 14.0, "Pt": 25.4, "In": 19.4, "Ge": 18.2}}, "ground_state": {"method": "r²SCAN", "program": "our DFT code", "energy_above_hull_meV_per_atom": 64, "magnetic_order": "none"}, "run_times": {"this_property": ["Our DFT code, r²SCAN single point with Bader charges (10 atoms, 432 k-points): 35 s on 4 vCPUs (AMD EPYC)."]}}